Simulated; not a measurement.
{"formula": "AgCu3Cr4O12", "space_group": "Im-3", "property": "electric field gradients and quadrupole couplings", "method": {"name": "r²SCAN+U (U = 3 eV on Cu and 1 eV on Cr)", "program": "dft", "known_error": "In our tests on 74 crystals, none a known magnet or with a U, 83 quadrupole couplings lay typically 10% from the measured ones, but small ones can be far off, and in four salts with nearly degenerate d orbitals Fe's Mössbauer splittings were mostly 1.6 to 3 times too large."}, "notes": ["The gradients are for atoms at rest. Vzz is the tensor's principal value of largest size. A coupling is the size of eQVzz/h, for the isotope's tabulated quadrupole moment Q (Stone, IAEA, INDC(NDS)-0833, 2021).", "The remaining notes are on the crystal's structure and ground state.", "r²SCAN+U can choose the wrong magnetic order, or give one to a crystal that really has none."], "caution": "Some of these results are doubtful; see the notes after them.", "structure": {"cell": {"a": 7.234}, "sites": [["Ag", "2a", 0, 0, 0], ["Cu", "6b", 0, 0.5, 0.5], ["Cr", "8c", 0.25, 0.25, 0.25], ["O", "24g", 0, 0.1773, 0.3136]], "relaxed_in": "r²SCAN+U (U = 3 eV on Cu and 1 eV on Cr)", "starting_structure": "a calculated one from the Alexandria database"}, "values": {"sites": {"Ag": {"Vzz_1e21_V_per_m2": 1.17, "asymmetry": 0.89}, "Cu": {"Vzz_1e21_V_per_m2": -13.3, "asymmetry": 0.13, "Vzz_axis": "along ⟨100⟩", "isotope": "63Cu", "quadrupole_coupling_size_MHz": 70.9, "highest_NQR_line_MHz": 35.5}, "Cr": {"Vzz_1e21_V_per_m2": -1.8, "asymmetry": 0.68, "isotope": "53Cr", "quadrupole_coupling_size_MHz": 6.54, "highest_NQR_line_MHz": 3.51}, "O": {"Vzz_1e21_V_per_m2": -10.0, "asymmetry": 0.59, "isotope": "17O", "quadrupole_coupling_size_MHz": 6.19, "highest_NQR_line_MHz": 1.75}}}, "ground_state": {"method": "r²SCAN+U", "program": "dft", "energy_above_hull_meV_per_atom": 82, "magnetic_order": "antiferromagnetic", "kind_of_order_is_decided_in_this_method": false}, "notes_on_the_results": {"notes": ["Among the atoms of Cu, Vzz lies along 3 different directions.", "By Löwdin's projections, Cu's d orbitals hold 9.24 electrons, and dxy + dx²−y² − (dxz + dyz)/2 − dz² is −0.66, with z along the axis of Vzz. These counts move charge from anions to cations, so they compare only between sites with like neighbours, and to about 0.03 electron. A positive imbalance makes Vzz more positive, but uneven p orbitals, which aren't counted, often outweigh it.", "At Ag, Cr and O, a coarser mesh of k-points may change the gradient by up to a quarter, or by 0.04 × 10²¹ V/m² where it is small.", "The gradients are those of the magnetic state, whose order, uneven filling of the orbitals or slight distortion can give a site a gradient or an asymmetry that the structure's symmetry forbids. Where it makes a site's atoms differ, the largest is given. Vzz runs from −13.3 to −12.0 at Cu and from −10.00 to −6.27 at O. An NQR line leaves out the hyperfine field of that order, which would split it.", "Where the asymmetry is near 1, Vzz's sign and axis say little.", "The remaining notes are on the crystal's structure and ground state.", "The magnetic order is undecided, since the states that were compared may fill their orbitals differently.", "In its magnetic order, a distortion strains the crystal by up to 0.9%, which is averaged out in the structure that is given.", "The electrons with a U may settle in several states, and this is the lowest that a search found in this cell.", "The crystal comes out as a metal with its U, which suits insulators: a U favours moments, and an order of charges or orbitals that would open a gap can be missed."]}, "run_times": {"this_property": ["r²SCAN+U single point with electric field gradients, 2 runs (40 atoms, spin-polarised): 45 s (128 k-points) and 70 s (250 k-points) on 16 vCPUs (AMD EPYC).", "r²SCAN+U single point (40 atoms, 256 k-points, spin-polarised): 95 s on 16 vCPUs (AMD EPYC).", "Together these used 56 vCPU-minutes."]}}